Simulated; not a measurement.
{"material": "amorphous SiO₂/largely crystalline HfO₂ with an oxide layer of Pr, at 10.9×10¹⁴ cations/cm²", "family": "thinner and thicker dipole layers between amorphous silica and largely crystalline hafnia", "design": {"dopant": "Pr", "codopant": null, "share": 50, "cations": 12}, "added_cations_1e14_per_cm2": {"Pr": 10.88}, "method": "Learned potentials made this structure. NEP89 quenched the two films, and PET-MAD relaxed them, and then, with every mass set to 25 u, melted the middle of the stack at 5000 K, held it at 3200 K for 4.5 ps, cooled it to 1400 K in 9 ps and then to 100 K, and relaxed it. r²SCAN in our DFT code at 500 eV (PAW, Γ point, dipole correction) then relaxed it for up to 12 steps, towards 0.12 eV/Å. Atoms tagged 0 stayed where the potentials put them, and those tagged 2 moved as one body. The undoped stacks' and crystalline oxides' values were calculated beforehand in our DFT code, with the same PAW files. A threshold shift is the vacuum step of a blank, which is the same stack with a layer of HfO₂, less this stack's. The learned potential is poor for open 4f shells, so it melted La in place of Pr, and only the DFT relaxation tells the two apart. There Pr is trivalent, with its 4f electrons held in the core, so their levels are left out of the gap. The blank's layer has as many cations as this one. What HSE06 adds to the blank is taken from a blank with eight. No cell was tested for whether bonds still join the silica to the hafnia.", "check_against_measurements": "At this dose the method failed its check. With La, Al and Y, mean shifts from the blank were 0.37 V off, where predicting no shift gives 0.29, though the three came out in the measured order. From the stack with no layer, which wasn't the check's zero, they were 0.20 V off. The measured values were interpolated or scaled from other doses, and the other elements and quantities are unchecked at this one. No measured shift was compared for Pr.", "limits": "There is no silicon channel, gate metal or fixed charge, and the layer was put at the interface by hand. The potentials have no explicit long-range electrostatics. PET-MAD's energies favour large dipoles more than r²SCAN's do, so it probably exaggerates differences between layers. The slab's free faces can set its gap. The melt's height is fixed by an assumed volume for each oxide, which the added thickness mostly repeats.", "note": "This is one small glass. Its step scatters from glass to glass by 0.6 to 1.2 V, depending on the layer, so only the mean of many is a prediction. A state's shares are as our DFT code divides it among the atoms, and another division would give other shares.", "caution": "Some of these results are doubtful; see the notes after them.", "zero_of_the_shifts": "The blank only adds HfO₂ to HfO₂, which should shift nothing, yet its vacuum step lies 0.41 ± 0.05 V from that of the stack with no layer, for an unknown cause. So the zero of these shifts is unsure by about that much, and those from the blank were mostly more negative than the measured ones.", "threshold_shift_of_all_cells_V": {"mean": -0.858, "standard_error": 0.08, "cells": 127, "mean_from_the_stack_with_no_layer": -0.445}, "r2SCAN": {"vacuum_step_hafnia_less_silica_eV": -0.707, "slab_gap_eV": 4.487, "highest_filled_state_shares": {"O": 0.94, "Si": 0.0, "Hf": 0.04, "Pr": 0.02}, "lowest_empty_state_shares": {"O": 0.4, "Si": 0.0, "Hf": 0.6, "Pr": 0.01}, "threshold_shift_V": -0.377, "largest_force_left_eV_per_angstrom": 0.641, "dopants": {"Pr": {"effective_coordination_number": 6.06, "oxygen_bond_angstrom": 2.456, "share_of_its_oxygens_on_Si": 0.48, "share_of_its_oxygens_on_Hf": 0.57}}, "Si_O_Si_bridges": 39, "oxygens_on_one_Si": 18, "O_O_bonds": 0}, "structure_from_the_learned_potentials": {"cell_angstrom": [10.5, 10.5, 31.0], "elements": "O O O Si O O Si O O Si Si Si O O Si Si O Si O Si O Si Si Si O O Si O Si O O O Si Si O O Si O O Si O O Si O O O O O O O O O O Si O Si Si O O Si O O O O O O O O Si O O O O O O O Hf Hf Hf Hf Hf Hf O Hf O Hf O O O O Hf O Hf O O O Hf O O Hf O O O O O O Hf Hf O O O O Hf Hf O O O O O O O O O O Hf O O O O O Hf Hf Hf Hf O Hf O Hf O O O O O Hf Pr O Pr O O O Pr O Pr O O Pr O Pr O O Pr O Pr O O Pr O O O Pr Pr Pr O O", "tags": "100100001000001110111101111100100010100001000010111100110001100001110101211222212111111212221122221122111111212121212111212221212211222212121221111111111111111111111111111111", "positions_angstrom": [[2.473, 9.284, 14.937], [1.394, 6.51, 7.502], [8.62, 4.161, 5.245], [8.206, 3.518, 18.335], [8.257, 10.079, 8.784], [5.277, 7.773, 5.716], [3.845, 8.242, 6.284], [9.301, 0.424, 6.683], [5.013, 8.565, 10.029], [4.896, 7.31, 8.995], [1.675, 0.043, 8.87], [8.517, 4.153, 8.373], [9.757, 8.275, 7.416], [2.667, 0.768, 7.833], [8.335, 9.479, 10.357], [6.751, 2.978, 11.308], [4.658, 0.338, 11.378], [6.628, 7.547, 6.57], [4.502, 6.099, 9.979], [3.353, 1.224, 10.999], [3.882, 2.241, 9.864], [9.354, 4.223, 12.435], [4.367, 3.67, 6.287], [5.379, 9.385, 11.337], [1.63, 6.808, 14.811], [8.854, 0.749, 13.985], [9.202, 6.426, 10.275], [9.543, 3.793, 17.449], [2.022, 5.938, 6.12], [6.277, 7.185, 8.137], [0.053, 6.942, 9.582], [3.202, 4.806, 6.153], [3.911, 0.792, 6.823], [8.727, 9.536, 7.334], [6.476, 2.315, 9.796], [3.847, 7.892, 7.888], [1.147, 8.298, 15.252], [3.892, 2.138, 5.865], [4.679, 3.568, 7.877], [0.535, 7.675, 8.223], [0.061, 2.708, 6.414], [4.452, 7.056, 16.413], [7.195, 4.681, 5.915], [7.486, 8.92, 6.503], [1.434, 8.998, 8.466], [0.747, 5.16, 5.403], [10.287, 8.894, 14.593], [3.81, 9.864, 6.042], [9.544, 5.763, 11.734], [6.362, 2.32, 12.741], [6.979, 9.786, 11.262], [4.019, 1.053, 14.948], [7.202, 4.192, 7.453], [10.064, 4.243, 6.064], [8.31, 7.783, 10.485], [4.925, 5.53, 11.489], [5.148, 2.332, 8.805], [7.341, 6.294, 5.854], [0.371, 0.977, 8.669], [2.676, 0.356, 15.512], [2.208, 0.198, 10.387], [2.702, 7.331, 5.53], [9.688, 4.899, 7.516], [8.979, 2.593, 8.489], [5.714, 4.137, 5.437], [1.431, 1.294, 15.015], [5.806, 4.253, 11.136], [8.364, 5.219, 9.58], [9.943, 1.676, 7.538], [8.358, 3.316, 11.473], [5.21, 1.019, 7.819], [5.932, 6.472, 12.366], [9.941, 0.94, 25.755], [10.042, 6.74, 18.737], [1.089, 4.453, 19.982], [1.191, 3.333, 23.739], [2.944, 4.751, 24.221], [1.191, 2.088, 25.327], [8.197, 7.333, 25.33], [6.534, 7.606, 16.774], [6.443, 4.752, 24.22], [2.631, 5.877, 20.415], [8.188, 4.541, 19.674], [8.054, 8.701, 21.522], [2.908, 4.745, 22.092], [1.242, 8.812, 21.475], [3.311, 7.749, 20.671], [8.203, 8.582, 23.748], [6.462, 4.538, 22.012], [1.193, 5.861, 23.94], [9.944, 9.997, 24.233], [1.195, 8.582, 23.747], [1.085, 2.97, 21.526], [8.421, 9.303, 19.686], [9.947, 8.629, 25.71], [2.943, 8.631, 25.703], [8.192, 2.086, 25.325], [2.941, 3.383, 25.696], [2.656, 6.116, 18.399], [6.578, 5.893, 20.315], [9.942, 3.382, 25.701], [4.692, 0.612, 23.936], [10.138, 1.725, 21.651], [5.036, 8.857, 12.825], [6.507, 9.971, 22.075], [2.879, 9.892, 22.099], [4.684, 9.042, 21.53], [3.499, 1.363, 19.904], [4.694, 5.865, 23.932], [6.369, 6.42, 18.405], [6.44, 3.382, 25.691], [8.369, 6.736, 21.144], [2.941, 9.999, 24.229], [9.926, 5.652, 20.459], [2.948, 6.188, 25.749], [4.621, 5.016, 20.125], [8.195, 0.609, 23.941], [8.456, 8.326, 16.942], [4.438, 10.081, 19.789], [9.981, 4.388, 22.058], [2.942, 0.942, 25.752], [6.06, 7.628, 21.122], [1.19, 0.61, 23.942], [4.69, 3.339, 23.737], [6.442, 10.0, 24.229], [6.829, 3.619, 17.459], [6.444, 6.189, 25.748], [5.586, 9.259, 17.397], [8.198, 3.333, 23.739], [8.195, 5.862, 23.937], [8.72, 10.064, 15.579], [4.662, 3.588, 21.677], [4.691, 2.088, 25.321], [4.696, 7.335, 25.327], [9.943, 6.187, 25.753], [9.944, 4.748, 24.225], [9.91, 9.428, 22.06], [1.194, 7.334, 25.331], [3.666, 5.26, 12.482], [6.445, 8.631, 25.701], [6.794, 6.219, 15.238], [4.694, 8.587, 23.745], [6.44, 0.942, 25.749], [9.879, 8.798, 18.372], [0.728, 5.656, 16.98], [2.071, 3.869, 16.462], [6.292, 0.857, 18.151], [8.224, 2.061, 19.058], [5.491, 2.087, 20.719], [7.18, 8.906, 14.775], [4.335, 4.573, 17.472], [1.569, 1.796, 19.654], [2.782, 3.334, 14.087], [3.052, 2.263, 21.659], [9.595, 10.055, 11.123], [0.783, 1.926, 17.514], [9.863, 0.042, 17.21], [0.132, 0.923, 12.679], [0.175, 3.378, 12.744], [2.623, 0.213, 17.135], [3.332, 8.537, 18.038], [0.922, 6.835, 21.22], [8.083, 2.386, 21.526], [4.231, 2.317, 18.368], [7.163, 0.941, 16.025], [6.01, 0.355, 13.936], [0.987, 8.173, 16.887], [8.572, 4.734, 13.767], [4.699, 4.187, 15.156], [7.885, 7.114, 13.431], [4.152, 6.953, 14.155], [6.931, 3.735, 15.046], [2.659, 1.844, 12.291], [1.042, 9.218, 19.551]]}, "structure_after_r2SCAN": {"cell_angstrom": [10.5, 10.5, 31.0], "elements": "O O O Si O O Si O O Si Si Si O O Si Si O Si O Si O Si Si Si O O Si O Si O O O Si Si O O Si O O Si O O Si O O O O O O O O O O Si O Si Si O O Si O O O O O O O O Si O O O O O O O Hf Hf Hf Hf Hf Hf O Hf O Hf O O O O Hf O Hf O O O Hf O O Hf O O O O O O Hf Hf O O O O Hf Hf O O O O O O O O O O Hf O O O O O Hf Hf Hf Hf O Hf O Hf O O O O O Hf Pr O Pr O O O Pr O Pr O O Pr O Pr O O Pr O Pr O O Pr O O O Pr Pr Pr O O", "tags": "100100001000001110111101111100100010100001000010111100110001100001110101211222212111111212221122221122111111212121212111212221212211222212121221111111111111111111111111111111", "positions_angstrom": [[2.529, 9.919, 14.836], [1.394, 6.51, 7.502], [8.62, 4.161, 5.245], [8.028, 4.184, 17.834], [8.257, 10.079, 8.784], [5.277, 7.773, 5.716], [3.845, 8.242, 6.284], [9.301, 0.424, 6.683], [4.902, 8.509, 10.092], [4.896, 7.31, 8.995], [1.675, 0.043, 8.87], [8.517, 4.153, 8.373], [9.757, 8.275, 7.416], [2.667, 0.768, 7.833], [8.312, 9.553, 10.342], [6.641, 2.936, 11.36], [4.53, 0.319, 11.476], [6.628, 7.547, 6.57], [4.497, 5.963, 9.771], [3.29, 1.251, 10.992], [3.872, 2.204, 9.838], [9.233, 4.429, 12.473], [4.367, 3.67, 6.287], [5.355, 9.429, 11.314], [1.605, 7.44, 14.452], [8.947, 1.595, 13.937], [9.148, 6.49, 10.233], [9.287, 4.632, 16.898], [2.022, 5.938, 6.12], [6.277, 7.185, 8.137], [0.033, 6.952, 9.573], [3.202, 4.806, 6.153], [3.911, 0.792, 6.823], [8.727, 9.536, 7.334], [6.472, 2.355, 9.794], [3.847, 7.892, 7.888], [1.152, 8.926, 14.911], [3.892, 2.138, 5.865], [4.679, 3.568, 7.877], [0.535, 7.675, 8.223], [0.061, 2.708, 6.414], [4.281, 7.483, 16.155], [7.195, 4.681, 5.915], [7.486, 8.92, 6.503], [1.434, 8.998, 8.466], [0.747, 5.16, 5.403], [10.379, 9.623, 14.201], [3.81, 9.864, 6.042], [9.413, 5.936, 11.728], [6.28, 2.136, 12.728], [6.91, 9.84, 11.138], [3.766, 1.834, 14.944], [7.202, 4.192, 7.453], [10.064, 4.243, 6.064], [8.27, 7.857, 10.417], [4.776, 5.502, 11.335], [5.148, 2.332, 8.805], [7.341, 6.294, 5.854], [0.371, 0.977, 8.669], [2.476, 0.995, 15.436], [2.178, 0.195, 10.387], [2.702, 7.331, 5.53], [9.688, 4.899, 7.516], [8.979, 2.593, 8.489], [5.714, 4.137, 5.437], [1.184, 1.777, 14.848], [5.498, 4.069, 11.286], [8.342, 5.25, 9.553], [9.943, 1.676, 7.538], [8.187, 3.487, 11.571], [5.21, 1.019, 7.819], [5.83, 6.463, 12.095], [9.77, 1.465, 25.231], [9.907, 7.339, 18.304], [0.924, 5.065, 19.471], [1.021, 3.858, 23.215], [2.773, 5.276, 23.696], [1.021, 2.613, 24.803], [8.027, 7.858, 24.806], [6.388, 8.123, 16.423], [6.273, 5.277, 23.696], [2.509, 6.373, 19.976], [8.017, 5.099, 19.233], [7.854, 9.261, 21.033], [2.743, 5.115, 21.566], [1.069, 9.332, 21.012], [3.192, 8.264, 20.138], [8.032, 9.107, 23.224], [6.277, 5.082, 21.543], [1.022, 6.386, 23.416], [9.774, 10.522, 23.709], [1.024, 9.108, 23.223], [1.001, 3.523, 20.973], [8.134, 9.957, 19.183], [9.777, 9.154, 25.186], [2.772, 9.156, 25.179], [8.022, 2.611, 24.801], [2.77, 3.908, 25.171], [2.498, 6.63, 17.967], [6.407, 6.429, 19.936], [9.771, 3.907, 25.176], [4.522, 1.138, 23.412], [10.127, 2.241, 21.183], [5.114, 8.842, 12.794], [6.313, 10.506, 21.574], [2.705, 10.401, 21.595], [4.514, 9.604, 21.021], [2.983, 1.704, 19.017], [4.524, 6.39, 23.408], [6.217, 6.976, 18.043], [6.27, 3.907, 25.167], [8.22, 7.322, 20.651], [2.77, 10.524, 23.705], [9.79, 6.242, 19.986], [2.777, 6.713, 25.224], [4.48, 5.447, 19.639], [8.024, 1.134, 23.417], [8.307, 8.82, 16.545], [4.327, 10.611, 19.254], [9.811, 4.909, 21.531], [2.772, 1.468, 25.227], [5.887, 8.162, 20.706], [1.02, 1.136, 23.418], [4.52, 3.864, 23.213], [6.272, 10.525, 23.705], [6.608, 4.141, 17.046], [6.274, 6.714, 25.224], [5.385, 9.852, 16.704], [8.028, 3.858, 23.215], [8.025, 6.387, 23.412], [8.605, 10.655, 15.165], [4.592, 3.899, 21.068], [4.521, 2.613, 24.797], [4.525, 7.86, 24.803], [9.773, 6.712, 25.229], [9.774, 5.273, 23.701], [9.728, 9.953, 21.539], [1.024, 7.859, 24.807], [3.409, 5.463, 12.206], [6.275, 9.156, 25.176], [6.5, 6.817, 14.89], [4.523, 9.112, 23.22], [6.27, 1.467, 25.225], [9.694, 9.378, 17.969], [0.61, 6.273, 16.55], [1.882, 4.41, 16.048], [6.286, 1.312, 18.04], [8.354, 2.688, 18.407], [5.85, 2.62, 20.271], [7.276, 9.44, 14.255], [4.198, 5.051, 17.079], [1.193, 2.534, 18.994], [2.529, 3.709, 13.855], [2.98, 2.644, 20.827], [9.53, 10.147, 11.141], [0.174, 2.63, 16.986], [9.679, 0.553, 16.828], [0.076, 1.23, 12.542], [0.135, 3.694, 12.652], [2.378, 0.829, 17.051], [3.193, 8.981, 17.617], [0.806, 7.367, 20.774], [8.085, 3.123, 20.979], [4.205, 2.79, 18.02], [6.97, 1.389, 15.723], [5.415, 0.386, 14.12], [0.873, 8.755, 16.521], [8.452, 5.0, 13.774], [4.559, 4.65, 14.775], [7.664, 7.437, 13.095], [4.111, 7.027, 13.927], [6.729, 3.755, 14.692], [2.551, 1.964, 12.202], [0.893, 9.817, 19.116]]}, "notes_on_the_results": {"known_limit": "Where our DFT code holds a lanthanide's 4f shell in the core, it uses pslibrary's PAW files with an added f projector. That projector was set by agreement with VASP, so a repeat in VASP isn't wholly independent. "}, "run_times": ["melt and quench of 2 cells with the learned potential PET-MAD, 64 runs (174 atoms): 2,315 to 6,805 s each on 4 vCPUs (AMD EPYC, Intel Xeon).", "r²SCAN relaxation in our DFT code, 128 runs (174 atoms): 188 to 1,014 s each on 16 vCPUs (AMD EPYC, Intel Xeon).", "HSE06 single point in our DFT code, 4 runs (174 atoms): 614 to 946 s each on 16 vCPUs (AMD EPYC, Intel Xeon)."]}